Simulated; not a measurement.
{"formula": "BaAgSeF", "space_group": "P4/nmm", "property": "point defect", "of": {"defect": "Br on Se's site"}, "method": {"name": "r²SCAN supercell at one k-point, searched from several starting structures in PBEsol, relaxed in VASP, given its energies by single points in our DFT code, corrected for its size, and set against HSE06's band edges", "program": "VASP 6.6.1 for the supercells' structures, with our DFT code for their energies, our DFT code for the band edges and the permittivity, and pydefect 0.10.1 for the correction", "known_error": "Twenty donors' levels were 0.15 eV from measured ones on average, but the seven deeper than 0.1 eV were 0.4 off and the worst 1.4; formation energies were 0.5 eV off for Schottky and Frenkel pairs, nearly all in halides, and a like calculation of neutral oxygen vacancies was 0.8 eV off. All those tests but the oxygen vacancies' had VASP's energies for the supercells, and not our DFT code's. The cells weren't relaxed again in our DFT code, which would usually change the energies only slightly."}, "notes": ["Charges from +1 to −1 were calculated, in a supercell of 48 atoms whose images lie 9.7 Å apart. There, at one mean-value k-point, away from Γ, VASP relaxed twelve defect structures with PBEsol, and then, with r²SCAN, the best at each charge that the defect held. A relaxation stops, often at its first step in the second functional, once it is predicted to gain under 4 meV more in the first or 8 meV in the second, and that gain is counted. One that runs out of steps may have up to 50 meV left. The size correction (after Kumagai and Oba) uses a static permittivity of 12.7 to 14.8 by axis.", "Only the nearest neighbours are listed, so longer bonds may be left out.", "The remaining notes are on the crystal's structure and ground state.", "r²SCAN puts Cu's and Ag's filled d levels too high, so such a compound's gap is typically 0.6 to 1.1 eV too narrow, and can close."], "caution": "Some of these results are doubtful; see the notes after them.", "structure": {"origin_choice": 2, "cell": {"a": 4.354, "c": 9.489}, "sites": [["Ag", "2a", 0.75, 0.25, 0], ["Ba", "2c", 0.25, 0.25, 0.3411], ["Se", "2c", 0.25, 0.25, 0.8185], ["F", "2b", 0.75, 0.25, 0.5]], "relaxed_in": "r²SCAN", "starting_structure": "a calculated one from the Materials Project"}, "values": {"host_band_gap_eV": 2.27, "stable_charges": [1, -1], "further_charges_may_be_stable": true, "transition_levels": [{"charges": "+1/-1", "above_valence_band_eV": 2.03, "below_conduction_band_eV": 0.24}], "formation_energy_with_fermi_level_at_valence_band_top_eV": {"+1": -0.02, "-1": 4.04}, "formation_energy_with_fermi_level_in_mid_gap_eV": 1.12, "growth_for_these_energies": {"favours_the_defect": "most", "chemical_potentials_from_elements_at_0_K_eV": {"Br": -1.68, "Se": -0.48}, "in_equilibrium_with": ["elemental Ag", "solid BaBrF from the Materials Project"]}}, "ground_state": {"method": "r²SCAN", "program": "our DFT code", "energy_above_hull_meV_per_atom": 0, "magnetic_order": "none"}, "notes_on_the_results": {"notes": ["Aligned by the mean electrostatic potential, HSE06's valence-band top lies 0.39 eV below r²SCAN's, and its conduction-band bottom 0.17 eV above r²SCAN's, whose gap is 1.71 eV with the supercell's settings. Unless it is said below, a deep level stays put while those edges move, so its depth changes by that edge's shift.", "The formation energies and levels are from single points in our DFT code with r²SCAN, at the same k-point, on the structures that VASP relaxed: the perfect cell's and the defect's at charges of +1, 0 and −1. The elements' energies are our DFT code's too, as the chemical potentials are. The structures, the spins, the orbitals that decide which states count and the trapped electron's binding are VASP's. So are r²SCAN's own gap and band edges above.", "The level (+1/−1) is where those two charges cross, but the charge 0 may be stable between them, since the search for a trapped electron found only one that has at most a quarter of its orbital on any one atom, and whose depth this method can't give. The charge of −1 may not be stable at all, since the state at a charge of 0 may lie lower.", "At a charge of +1, it has 4 Ag at 3.12 to 3.15 Å, 4 Ba at 3.47 Å and 4 F at 3.73 Å, where Se had 4 Ag at 2.78 Å, 4 Ba at 3.43 Å and 4 F at 3.72 Å. At a charge of −1, it has 4 F at 3.10 Å, 5 Ba at 3.19 to 3.44 Å and 4 Ag at 3.37 to 3.45 Å, where Se had 4 Ag at 2.78 Å and 4 Ba at 3.43 Å, and lies 1.0 Å off the site.", "These further numbers aren't settled. A state at a charge of 0 isn't counted, since a carrier might trap itself more deeply. If it is counted, then by r²SCAN's own states, at +1, 0 and −1, the metastable (+1/0) lies 0.07 eV below the conduction-band bottom. At a charge of 0 the search for a trapped electron found one that is bound by 0.32 eV, but only 15% of it lies on its leading atom. The distortion that traps the electron costs 0.83 eV, so that its light would peak at 1.12 eV.", "Br₂ and F₂ are taken as no richer than at 1000 K and 1 bar, and all else is at 0 K. With the Fermi level less than 0.02 eV above the valence-band top its energy is below zero, so it would form until it had pushed the Fermi level back."]}, "run_times": {"this_property": ["Our DFT code, r²SCAN single point (8 atoms, 64 k-points): 11 s on 4 vCPUs (AMD EPYC).", "Our DFT code, HSE06 single point (8 atoms, 64 k-points): 13 s on 16 vCPUs (AMD EPYC).", "Our DFT code, r²SCAN single point with band energies (8 atoms, 147 k-points, bands at 4 k-points): 11 s on 4 vCPUs (AMD EPYC).", "Our DFT code, r²SCAN DFPT Γ-point phonons, permittivity and Born charges with their ground state (8 atoms, 72 k-points, further k-points of its own for the field's response): 31 s on 16 vCPUs (AMD EPYC).", "pydefect, finite-size charge corrections, 14 runs: 2 to 4 s each on 4 vCPUs (AMD EPYC), summing to 41 s.", "Our DFT code, r²SCAN single point, 4 runs (48 atoms, 1 k-point): from 15 s to 44 s (spin-polarised) on 4 vCPUs (Intel Xeon), summing to 1.8 min.", "Its runs, timed or not, include those on the perfect crystal, and any on an element, but not those behind its hull of competing phases."]}}